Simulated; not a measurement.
{"material": "amorphous Sn₅₁Ga₃₉Zn₁₀ oxide", "nominal_atomic_percent": {"Ga": 14.42, "O": 63.03, "Sn": 18.85, "Zn": 3.7}, "how_its_cells_were_made": "The learned potential PET-MAD-S 1.6 cooled 6 melts of about 98 atoms (starting temperature 3000 to 3500 K) at 66 to 230 K/ps, with its pressure corrected to DFT's, to 45% of their starting temperature, and then to 300 K in a few ps. VASP, in r²SCAN+rVV10 without spin, then relaxed each glass's atoms and volume at 0 K. Springs kept the hot anions from pairing. So fast a quench leaves more disorder than a real glass has, and the composition may really crystallise or unmix.", "cell": "Number 4 of 6. One cell's values scatter about the glass's.", "atoms_in_the_cell": {"Ga": 14, "O": 61, "Sn": 18, "Zn": 4}, "structure": {"method": "A learned potential's quench, last relaxed in r²SCAN+rVV10 by our DFT code.", "cubic_cell_side_angstrom": 10.651, "positions_angstrom": {"Ga": [[9.3, 0.89, 2.88], [1.96, 3.51, 7.39], [4.71, 2.3, 6.39], [1.16, 8.75, 9.6], [2.22, 0.92, 4.48], [2.83, 8.31, 6.97], [7.22, 2.97, 1.83], [6.43, 7.24, 0.48], [3.97, 8.52, 9.56], [0.28, 9.42, 4.2], [3.59, 5.31, 5.42], [9.9, 3.93, 10.44], [8.8, 7.08, 5.83], [6.39, 7.85, 3.24]], "O": [[4.48, 1.56, 8.04], [3.12, 3.21, 2.4], [2.74, 9.65, 8.79], [8.25, 6.51, 0.84], [5.47, 3.16, 1.49], [0.88, 4.29, 1.04], [7.42, 4.04, 3.37], [10.18, 9.93, 2.41], [10.33, 2.32, 9.84], [4.58, 8.53, 3.37], [9.92, 8.17, 10.17], [3.99, 1.15, 5.07], [9.28, 2.44, 6.87], [2.78, 6.36, 2.23], [7.79, 1.21, 1.87], [0.48, 4.27, 6.67], [2.52, 1.58, 0.1], [3.48, 3.69, 6.36], [9.43, 8.81, 5.03], [7.47, 8.24, 6.57], [6.87, 9.44, 4.22], [7.23, 2.14, 8.79], [10.64, 1.87, 2.02], [4.37, 8.93, 6.12], [2.49, 0.58, 2.63], [5.48, 9.33, 8.62], [3.99, 7.27, 8.18], [1.42, 10.22, 5.37], [10.52, 6.53, 5.35], [5.12, 0.72, 0.02], [2.44, 6.7, 5.88], [5.8, 6.35, 1.99], [1.58, 1.74, 7.7], [5.25, 0.44, 2.68], [3.87, 4.92, 0.12], [9.47, 6.85, 7.63], [2.07, 4.81, 4.18], [7.64, 6.61, 4.04], [1.87, 9.4, 0.81], [8.68, 3.89, 1.18], [4.75, 8.45, 0.58], [8.12, 5.1, 6.19], [6.84, 7.1, 9.31], [9.2, 10.43, 7.57], [7.46, 10.37, 10.07], [10.12, 4.26, 3.63], [6.27, 3.26, 6.15], [2.14, 5.04, 8.43], [9.03, 0.95, 4.64], [4.76, 4.84, 4.02], [1.65, 8.36, 3.46], [7.23, 8.65, 1.67], [8.38, 4.54, 9.17], [2.32, 7.39, 10.31], [0.26, 10.52, 9.74], [10.63, 5.56, 9.78], [6.39, 0.32, 6.4], [1.17, 8.02, 7.78], [5.36, 6.13, 6.11], [10.26, 6.76, 2.52], [1.09, 2.32, 4.53]], "Sn": [[1.03, 0.53, 0.97], [0.7, 6.15, 7.22], [1.17, 3.43, 2.86], [10.33, 1.33, 8.18], [7.78, 3.56, 7.55], [6.12, 0.55, 8.66], [8.79, 5.39, 2.57], [1.16, 6.48, 3.83], [4.0, 1.64, 1.52], [6.55, 4.94, 4.95], [4.33, 4.89, 2.03], [6.48, 10.44, 1.17], [8.83, 6.49, 9.47], [3.12, 8.3, 1.94], [2.01, 5.44, 10.41], [5.75, 7.73, 7.36], [5.08, 10.15, 4.67], [8.15, 10.17, 5.78]], "Zn": [[9.5, 8.24, 1.48], [10.14, 3.23, 5.32], [2.9, 0.91, 8.95], [9.02, 9.66, 9.35]]}}, "density": {"method": "The volume that VASP's r²SCAN+rVV10 gave after the learned potential's quench.", "known_error": "It was 4% from the measured density (root mean square) in 45 oxide glasses and dense films.", "g_per_cm3": 5.98}, "thermal_conductivity": {"method": "Calculated by the harmonic theory of Allen and Feldman, in r²SCAN+rVV10 without spin, by our plane-wave PAW DFT code. That relaxed the cell's atoms again at its volume, to 0.003 eV/Å, and found its force constants by perturbation theory, at 500 eV and Γ. They were interpolated to 4×4×4 wavevectors, with the long-ranged forces of the Born charges. A mode's diffusivity sums its couplings to the others by the heat flux, and we gave that sum's delta function a Gaussian's standard deviation of 1.1 meV, which is four spacings of the lower half of the modes. The modes have Bose–Einstein statistics, and the structure is frozen at every temperature. Anharmonicity, the long free paths of sound waves, any electrons' heat and a film's interfaces are left out.", "known_error": "It usually reads low, and it failed its check on films. For about 55 bulk oxide glasses at room temperature, it gave a median 0.8 of the measured value, and 0.65 to 1.1 for eight in ten. About a quarter of those were measured as diffusivities, which we multiplied by our own heat capacities. For 19 oxide and nitride films the median was 0.8 too, but that range was 0.5 to 1.6, and it predicted the changes between one laboratory's films no better than assuming none. In–Zn and In–Ga–Zn oxides read 0.45 to 0.75, and no oxide of Hf or Zr could be checked. Other temperatures are nearly unchecked, and the cold values can be much lower still, as Si₃N₄'s was at 100 K.", "at_300_k_w_per_m_k": 0.816, "along_x_y_and_z_at_300_k_w_per_m_k": [0.835, 0.83, 0.783], "by_temperature_w_per_m_k": {"100 K": 0.443, "150 K": 0.593, "200 K": 0.695, "250 K": 0.766, "300 K": 0.816, "400 K": 0.879, "500 K": 0.913, "600 K": 0.934}}, "dielectric_response": {"method": "Perturbation theory in r²SCAN+rVV10 by our DFT code, on a shifted 2×2×2 mesh, with the ions' part from the harmonic modes at Γ. One soft mode can dominate that part in a cell.", "known_error": "These weren't themselves checked against measurements. In 356 oxide cells both constants were a median 2% above those of a method in VASP, whose static constant erred by about 25% against measured oxides. That one was 1.6 to 1.8 times too high for five of nine films with much La or Zr, and only 0.4 to 0.6 of the four highest measured constants, those of Nb₂O₅, SrTa₂O₆, LaLuO₃ and a bismuth borate.", "electronic_dielectric_constant": 4.0, "static_dielectric_constant": 16.5, "mean_born_charges_e": {"Ga": 3.04, "O": -2.04, "Sn": 4.05, "Zn": 2.22}}, "notes_on_the_results": {"remarks": ["1 of the 6 melts showed Bragg peaks at first, and ended amorphous only when cooled again, faster."]}, "run_times": ["r²SCAN+rVV10 relaxation, perturbation theory with a field and Allen–Feldman sums in our DFT code (97 atoms): 639 s on 16 vCPUs (AMD EPYC)."]}